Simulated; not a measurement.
{"formula": "Ni3PtO2(BO3)2", "space_group": "C2/m", "property": "orbital make-up of the electronic states", "method": {"name": "r²SCAN+U (U = 2.4 eV on Ni), with Löwdin's projections of the states", "program": "our DFT code", "known_error": "In our tests on eleven compounds of Cr to Ni, VASP's U, which acts on other orbitals than our DFT code's, gave the d states 1 to 9 points more of the valence edge, in one made the lowest empty state another band's, and moved the d states' centre up by up to 0.4 eV and the anion's p down by up to 0.6 in the five where those were compared, while another choice of orbitals often changes a share by 10 to 60% of itself."}, "notes": ["Our DFT code projects the states on free atoms' orbitals, made orthogonal by Löwdin's method, and our own script averages over energy, so counts and shares are approximate.", "A shell's centre is the mean energy of the middle 80% of its filled states, over all its element's atoms, and its marks are the means around their 10% and 90% points. Its count includes its share of the bonds, so a formally empty shell has one too.", "What a shell has below the lowest energy that is counted, as in the 2s bands of N, O and F, is left out, so its count can be short.", "Energies are from the valence-band top, and states are counted down to −12 eV. A shell may have gaps between its marks, so its centre is a mean and needn't be a level. Weight in a distant band can pull a mark far out, and the centre too.", "The U lowers the filled states of the shell that it acts on and raises the empty ones, so these figures depend on its size.", "The shares of the highest filled and the lowest empty state are means over any states that are degenerate with them. Those within 0.3 eV can differ, since a flatter band nearby can outweigh that state.", "The rest of the states lies in shells that aren't named, such as most elements' outer s, or in no orbital, as between the atoms. Most metals' empty p shells aren't projected on, so their neighbours' counts and shares take in part of that weight.", "These states are calculated without spin–orbit coupling, which would split Pt 5d.", "The remaining notes are on the crystal's structure and ground state.", "In our tests on oxides of divalent Mn or Ni, the gap in r²SCAN with a U was mostly too narrow, by up to 1.8 eV.", "r²SCAN+U can choose the wrong magnetic order, or give one to a crystal that really has none."], "structure": {"cell": {"a": 16.596, "b": 3.111, "c": 5.221, "beta": 90.97}, "sites": [["Ni", "2a", 0, 0, 0], ["Ni", "4i", 0.1834, 0, 0.344], ["Pt", "2d", 0, 0.5, 0.5], ["B", "4i", 0.3488, 0, 0.1494], ["O", "4i", 0.0589, 0, 0.3418], ["O", "4i", 0.3074, 0, 0.373], ["O", "4i", 0.3203, 0, 0.9087], ["O", "4i", 0.4359, 0, 0.1693]], "relaxed_in": "r²SCAN+U (U = 2.4 eV on Ni)", "starting_structure": "a guess, made by putting other elements into another crystal's structure, and relaxing or resizing it with learned potentials"}, "values": {"filled_shells": {"Ni 3d": {"electrons_per_atom": 8.2, "centre_eV": -2.57, "lower_mark_eV": -5.4, "upper_mark_eV": -0.9}, "Pt 5d": {"electrons_per_atom": 7.7, "centre_eV": -3.63, "lower_mark_eV": -7.3, "upper_mark_eV": -0.8}, "B 2p": {"electrons_per_atom": 1.0, "centre_eV": -5.07, "lower_mark_eV": -7.3, "upper_mark_eV": -2.0}, "O 2p": {"electrons_per_atom": 5.0, "centre_eV": -3.83, "lower_mark_eV": -7.1, "upper_mark_eV": -0.6}}, "shares_within_0.3_eV_of_the_valence_band_top_percent": {"O 2p": 67, "Ni 3d": 24, "Pt 5d": 6, "B 2p": 1, "the rest": 2}, "shares_within_0.3_eV_of_the_conduction_band_bottom_percent": {"Pt 5d": 48, "O 2p": 38, "Ni 3d": 3, "the rest": 10}, "shares_of_the_highest_filled_state_percent": {"O 2p": 73, "Ni 3d": 21, "Pt 5d": 2, "B 2p": 1, "the rest": 2}, "shares_of_the_lowest_empty_state_percent": {"Pt 5d": 49, "O 2p": 36, "Ni 3d": 4, "the rest": 10}}, "ground_state": {"method": "r²SCAN+U", "program": "our DFT code", "energy_above_hull_meV_per_atom": 0, "magnetic_order": "antiferromagnetic"}, "run_times": {"this_property": ["Our DFT code, r²SCAN+U single point with density of states (28 atoms, 8×8×8 k-mesh, 18×18×18 k-mesh for the density of states, spin-polarised): 16 min on 16 vCPUs (AMD EPYC)."]}}